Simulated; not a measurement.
{"formula": "TaFe4Sn", "space_group": "F-43m", "property": "optical response and colour of a metal", "method": {"name": "r²SCAN", "program": "dft", "known_error": "In our tests on 21 metals, its reflectance near 633 nm missed the measured one by 4 percentage points in the median, but by 19 to 28 in copper, TiN and AuAl₂, and in an earlier test by 38 in VN."}, "notes": ["The spectrum is that of independent particles, without local fields or spin–orbit coupling. The free electrons' damping isn't calculated, but taken as 0.1 eV. The transitions between bands are smeared by 0.1 eV, and their lifetimes, which would smooth peaks and dips, are left out.", "A reflectance is a flat surface's at normal incidence, and the colour is that of its mirror reflection in daylight. They and ε are means over polarisations. The film is free-standing and has that mean ε, and the sunlight is AM1.5G. The sphere is far smaller than the wavelength, and a value for a range is a mean over photon energy. The dip is the lowest clear local minimum from 390 to 750 nm, and its place is only rough.", "These are the figures of the magnetic order that is given, and can change much with that order. The plasma energy and colour can be far off if the moments are false.", "The lowest plasmon is taken as the first energy at which ε₁ rises through zero with an ε₂ under 2, or under 5 if that zero is sharp. The strongest peak of energy loss can lie far higher. Over 8 eV ε₁ often grazes zero, so the plasmon can be many eV wide, and another zero could have counted. Its energy hasn't been tested against measurement.", "The remaining notes are on the crystal's structure and ground state.", "r²SCAN puts the magnetic metals Cr, Fe and Co too low in energy beside many of their compounds, so one that has been made can seem unstable, most of all where that element is among its competing phases. r²SCAN puts grey tin, the reference for Sn, about 0.1 eV per atom too far below white tin, the metal (against the real difference in Mehl et al., arXiv:2010.07168). So a metal's formation energy can be about 0.1 eV too high for each Sn atom, as our fit to measured intermetallics also finds, with a wide scatter. That changes its energy above the hull only where elemental Sn is a competing phase.", "The magnetic orders were compared without spin–orbit coupling, which is strong on Ta, and can change which is lowest.", "r²SCAN can give a metal moments that are too large, or that the real one lacks, and can choose the wrong order."], "structure": {"cell": {"a": 6.946}, "sites": [["Ta", "4a", 0, 0, 0], ["Fe", "16e", 0.6253, 0.6253, 0.6253], ["Sn", "4c", 0.25, 0.25, 0.25]], "relaxed_in": "r²SCAN", "starting_structure": "a calculated one from the Alexandria database"}, "values": {"unscreened_plasma_energy_of_free_electrons_eV": 1.52, "lowest_plasmon_eV": 18.65, "interband_onset_eV": null, "reflectance_percent": {"450 nm": 52, "550 nm": 58, "633 nm": 56, "650 nm": 55}, "permittivity_at_633_nm": {"ε1": 5.7, "ε2": 28}, "dip_in_reflectance": {"wavelength_nm": 410, "reflectance_percent": 51}, "interband_ε2": {"0.5 eV": 48, "0.75 eV": 44, "1 eV": 59, "1.25 eV": 51, "1.5 eV": 40, "2 eV": 28, "3 eV": 18, "5 eV": 8.7}, "colour_CIELAB": {"L*": 80, "a*": -2, "b*": 5, "C*": 5}, "sunlight_absorbed_by_an_opaque_piece_percent": 40, "daylight_through_a_10_nm_film_percent": 17, "absorption_of_a_small_sphere_in_water_um2_per_um3": {"400 to 700 nm": 12, "700 to 1350 nm": 3.4}, "mean_interband_ε2_from_800_to_2500_nm": 49}, "ground_state": {"method": "r²SCAN", "program": "dft", "energy_above_hull_meV_per_atom": 21, "magnetic_order": "ferrimagnetic"}, "notes_on_the_results": {"notes": ["The mean ε₁ first rises through zero at 1.75 eV, but with an ε₂ of 24 that is too damped to count as a plasmon. The lowest zero that is sharp, or has little loss, is the plasmon at 18.65 eV.", "Up to 8 eV, the mean ε₂ of the transitions between bands has a local peak of 61 at 1.1 eV. It is already over 1 at 0.3 eV, the lowest energy that is looked at, so no onset is given. A clear window, in which it stays under 1 just above the plasmon, is looked for only where the plasmon lies under 5 eV.", "The absorption of a small sphere of it in water has no strong, clear peak between 0.5 and 5 eV, but rises to 61 μm² per μm³ by 5 eV. The sphere's plasmon needs ε₁ near −3.5 and a small ε₂."]}, "run_times": {"this_property": ["r²SCAN single point with independent-particle optics (6 atoms, 1,024 k-points, 104 bands, k·p interpolation between the k-points, spin-polarised): 77 s on 4 vCPUs (AMD EPYC)."]}}